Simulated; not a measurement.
{"formula": "FeAl2O4", "space_group": "Fd-3m", "property": "relaxed structure and ground state", "method": {"name": "LAK", "program": "VASP 6.6.1", "in_general": "The crystal is relaxed with density functional theory in VASP, a plane-wave PAW code, using LAK, a meta-GGA functional, with spin. DFT starts from a learned potential's guess (PET-MAD or PET-OMat) where that lies near the starting structure, and from the starting structure too where the guess goes far. A few collinear magnetic orders are tried wherever a moment survives, and the relaxation keeps the starting symmetry unless such an order lowers it. All this is at 0 K, for perfectly ordered crystals, without zero-point energy, spin–orbit coupling, a Hubbard U or long-range dispersion forces. VASP gives the energies, forces and stresses, and our own optimiser moves the atoms and the cell, with the stress corrected for the finite cutoff."}, "caution": "Some of these results are doubtful; see the notes after them.", "structure": {"origin_choice": 2, "cell": {"a": 8.179}, "sites": [["Fe", "8a", 0.125, 0.125, 0.125], ["Al", "16d", 0.5, 0.5, 0.5], ["O", "32e", 0.2656, 0.2656, 0.2656]], "relaxed_in": "LAK", "starting_structure": "a calculated one from the Materials Project", "before_relaxation": {"space_group": "Fd-3m", "origin_choice": 2, "cell": {"a": 8.127}, "sites": [["Fe", "8a", 0.125, 0.125, 0.125], ["Al", "16d", 0.5, 0.5, 0.5], ["O", "32e", 0.2652, 0.2652, 0.2652]]}}, "values": {"volume_Å3_per_atom": 9.77, "density_g_per_cm3": 4.22, "formation_energy_eV_per_atom": -2.733, "band_gap_eV": 0.95, "least_direct_gap_eV": 0.97, "magnetic_order": "antiferromagnetic", "net_spin_moment_μB_per_formula_unit": 0.0, "largest_atomic_spin_moment_μB": 3.3}, "notes_on_the_results": {"notes": ["Relaxed FeAl₂O₄: space group Fd-3m, 14 atoms in the primitive cell, 9.77 Å³ per atom, 4.22 g/cm³", "Neighbours: Fe has 4 O at 1.99 Å [FeO₄ tetrahedron]. Al has 6 O at 1.93 Å [AlO₆ octahedron, angles 82 to 98°]. O has 3 Al at 1.93 Å and 1 Fe at 1.99 Å. The shortest Al–Al distance is 2.89 Å, Fe–Al 3.39 Å and Fe–Fe 3.54 Å.", "Formation energy: −2.733 eV per atom, from ferromagnetic bcc Fe (space group Im-3m), fcc Al (space group Fm-3m) and O₂ molecules.", "Magnetism: antiferromagnetic, with no net moment. Spins are opposed in all of the Fe–Fe pairs at 3.54 Å. The spins form alternating (100) layers, 2.0 Å apart. The moments within atomic spheres, whose radii are about 0.4 of each atom's shortest bond and so grow with it, are Fe ±3.30, O ±0.06 μB.", "This is the lowest state found from 20 collinear starts. On one structure close to the final one, rougher runs with fewer k-points give the states these energies in meV per Fe, by the share of Fe–Fe pairs that are opposed: this order (all at 3.54 Å and none at 5.73 Å), −19.8; 3/4 at 3.54 Å and half at 5.73 Å, −13.6; half at 3.54 Å and all at 5.73 Å, −11.5; half at 3.54 Å and none at 5.73 Å, −4.2; parallel, 0. With each relaxed and with the full k-points, this state lies 19.9 meV per Fe below parallel spins. The list leaves out further states, from −3.8 up.", "The starting symmetry leaves electrons in a partly filled degenerate level, so strains that split it were tried too, and led to this state.", "Parallel spins gain 244 meV per Fe on leaving the crystal's symmetry, under which the electrons share a degenerate level's orbitals equally. That comes from filling some of those orbitals rather than others, together with the distortion, and mostly from the filling if the atoms hardly move. The comparison of the orders allows for it.", "That distortion strains the crystal by up to 1.7% and shifts atoms by up to 0.03 Å, which is averaged out in the structure above.", "Band gap (LAK): 0.95 eV, indirect, from X to Γ. The least direct gap is 0.97 eV, at X."]}, "run_times": {"this_calculation": ["VASP, LAK single point, 28 runs: from 75 s (14 atoms, 5×5×5 k-mesh, light settings) to 92 min (28 atoms, 64 k-points, spin-polarised, light settings) on 4 vCPUs, summing to 3.8 h.", "VASP, LAK single point (28 atoms, 72 k-points, spin-polarised): 8.8 min on 16 vCPUs (Intel Xeon).", "The learned potential PET-OMat, finite-difference Hessian to precondition DFT's relaxation, 4 runs: from 12 s to 15 s (both of those: 14 atoms) on 4 vCPUs (Intel Xeon), summing to 51 s.", "VASP, LAK relaxation, 4 runs (spin-polarised): from 4.5 min (14 atoms, 5×5×5 k-mesh, 3 steps) to 26 min (28 atoms, 36 k-points, 6 steps) on 16 vCPUs, summing to 48 min.", "VASP, LAK single point with band energies (14 atoms, 144 k-points, bands at 96 k-points, spin-polarised): 7.0 min on 16 vCPUs (AMD EPYC).", "Together these used 32 vCPU-hours."]}}